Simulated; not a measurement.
{"material": "amorphous La₀.₇B₀.₃O₁.₅ on GaAs", "family": "amorphous insulators on silicon, germanium and other cubic channels", "design": {"channel": "GaAs", "host": "La", "guest": "B", "share": 0.3, "nitrogen": 0}, "what": "one periodic stack of amorphous La₀.₇B₀.₃O₁.₅ and GaAs(001), with two interfaces", "formula": "Ga48La35As40B15O87", "method": "A stack is periodic, with two abrupt interfaces on GaAs(001), and has no native oxide, interlayer, hydrogen or fixed charge. Both of the channel's faces end in Ga. The insulator has just enough extra anions to take the electrons of the faces' cut bonds. The insulator was melted and quenched between the faces by the learned potential PET-MAD, with every mass set to 25 u, under restraints that keep the channel whole, its back bonds free of anions, the anions apart and the film unpolarised. Then r²SCAN relaxed it for up to about eight steps at one k-point, with the channel's inner planes held, and lined up the two sides by the potentials at their atoms. The insulator's edges are medians over 6 cells of the glass alone, which PET-MAD quenched and r²SCAN relaxed. They are from PBE0 with 1/ε∞ of exact exchange, in one snapshot of PET-MAD's zero-point and 300 K vibrations. The channel's edges are HSE06's at r²SCAN's lattice, with the valence edge raised as spin–orbit coupling raises r²SCAN's. The code is our DFT code, but for the channel's lattice and spin–orbit shift and the glass's ε∞, which are VASP's.", "check_against_measurements": {"summary": "This method failed its check, against internal photoemission from one group on 12 channels and photoemission from seven groups on silicon. Between channels, a change in the insulator's conduction edge over the channel's valence edge was 0.68 eV off (root mean square), where 0.5 was allowed and predicting no change gives 0.70. A change of insulator was 0.69 eV off for electrons, against 0.64, and 0.87 for holes, against 0.92. Without silica, both were about twice as far off as predicting no change. Against internal photoemission, the conduction edges of insulators other than silica lay 0.5 eV too low on silicon, on average, and 0.5 eV too high on germanium. Barriers for holes were 0.7 eV too high on average, and Al₂O₃'s and HfO₂'s on silicon 0.9 to 2.3 eV too high. Nine of the alloy channels weren't compared, SiGe among them. The channel's gap, which the barrier for electrons subtracts, is unchecked, as are the density, the permittivity and the bonds.", "properties": {}}, "caveats": ["The potential feels no long-range field, and it sets where the ions near the interface end up, and so the interface's dipole. Melting eight pairs again in r²SCAN moved their mean barriers by up to 0.7 eV, and the standard errors leave that out.", "A stack has a gap if r²SCAN gives it over 0.3 eV at its one k-point. The others are averaged in, and the mean is unsound if they are the majority.", "By our own rule, a cell is partly crystallised if its cations' strongest Bragg peak is over half a perfect crystal's. Glassy ones have 0.15 to 0.4 of it, and some lie between.", "The hybrid's gaps of these glasses can miss those of real films by about 2 eV either way. Silica's is 9.9 eV against a measured 8.9 (Afanas'ev and Stesmans, 2000)."], "against_photoemission": "This very pair wasn't compared. In the check's AlLaO₃ on GaAs, the insulator's conduction edge over the channel's valence edge is 0.48 eV above one group's measured value, and the barrier for holes is 0.13 eV below what follows from that group's gap of the insulator. This design may miss by another amount.", "this_stack": {"electron_barrier_ev": 2.008, "hole_barrier_ev": 2.761, "r2scan_gap_at_one_k_point_ev": 1.733}, "mean_of_all_stacks": {"electron_barrier_ev": 2.252, "hole_barrier_ev": 2.517, "percent_with_a_gap": 100.0}, "partly_crystallised": false, "strongest_bragg_peak_of_the_cations": 0.182, "mean_atom_of_the_channel_faces": {"bonds_to_insulator_anions": 2.0, "bonds_to_insulator_cations": 0.0, "bonds_along_the_face": 0.0, "share_with_under_four_bonds": 0.062}, "largest_force_left_ev_angstrom": 0.212, "quench_ps": 13.8, "structure_from_learned_potential": {"lattice_angstrom": [[11.336, 0.0, 0.0], [0.0, 11.336, 0.0], [0.0, 0.0, 33.143]], "sites_fractional": [["Ga", 0.0032, 0.9993, 0.4234], ["Ga", 0.2173, 0.2103, 0.4278], ["Ga", 0.9624, 0.451, 0.4272], ["Ga", 0.2885, 0.7698, 0.415], ["Ga", 0.5312, 0.0441, 0.4316], ["Ga", 0.7481, 0.2504, 0.4215], ["Ga", 0.5088, 0.4915, 0.4312], ["Ga", 0.7975, 0.7875, 0.4312], ["As", 0.1204, 0.3644, 0.3872], ["As", 0.376, 0.1234, 0.3864], ["As", 0.1286, 0.8706, 0.3824], ["As", 0.3877, 0.6134, 0.3836], ["As", 0.624, 0.3786, 0.3824], ["As", 0.878, 0.1237, 0.3824], ["As", 0.6312, 0.8812, 0.3916], ["As", 0.8768, 0.6227, 0.3883], ["Ga", 0.9998, 0.2489, 0.3406], ["Ga", 0.254, 0.0008, 0.3412], ["Ga", 0.9987, 0.7433, 0.342], ["Ga", 0.2486, 0.497, 0.3427], ["Ga", 0.4979, 0.2518, 0.3421], ["Ga", 0.7483, 0.9984, 0.3425], ["Ga", 0.5068, 0.7541, 0.3432], ["Ga", 0.7506, 0.5045, 0.3422], ["As", 0.125, 0.125, 0.2993], ["As", 0.375, 0.375, 0.2993], ["As", 0.125, 0.625, 0.2993], ["As", 0.375, 0.875, 0.2993], ["As", 0.625, 0.125, 0.2993], ["As", 0.875, 0.375, 0.2993], ["As", 0.625, 0.625, 0.2993], ["As", 0.875, 0.875, 0.2993], ["Ga", 0.0, 0.0, 0.2565], ["Ga", 0.25, 0.25, 0.2565], ["Ga", 0.0, 0.5, 0.2565], ["Ga", 0.25, 0.75, 0.2565], ["Ga", 0.5, 0.0, 0.2565], ["Ga", 0.75, 0.25, 0.2565], ["Ga", 0.5, 0.5, 0.2565], ["Ga", 0.75, 0.75, 0.2565], ["As", 0.125, 0.375, 0.2138], ["As", 0.375, 0.125, 0.2138], ["As", 0.125, 0.875, 0.2138], ["As", 0.375, 0.625, 0.2138], ["As", 0.625, 0.375, 0.2138], ["As", 0.875, 0.125, 0.2138], ["As", 0.625, 0.875, 0.2138], ["As", 0.875, 0.625, 0.2138], ["Ga", 0.0, 0.25, 0.171], ["Ga", 0.25, 0.0, 0.171], ["Ga", 0.0, 0.75, 0.171], ["Ga", 0.25, 0.5, 0.171], ["Ga", 0.5, 0.25, 0.171], ["Ga", 0.75, 0.0, 0.171], ["Ga", 0.5, 0.75, 0.171], ["Ga", 0.75, 0.5, 0.171], ["As", 0.125, 0.125, 0.1283], ["As", 0.375, 0.375, 0.1283], ["As", 0.125, 0.625, 0.1283], ["As", 0.375, 0.875, 0.1283], ["As", 0.625, 0.125, 0.1283], ["As", 0.875, 0.375, 0.1283], ["As", 0.625, 0.625, 0.1283], ["As", 0.875, 0.875, 0.1283], ["Ga", 0.9975, 0.9993, 0.0846], ["Ga", 0.2452, 0.2556, 0.0857], ["Ga", 0.0015, 0.4934, 0.0835], ["Ga", 0.2507, 0.7511, 0.0852], ["Ga", 0.505, 0.9927, 0.0854], ["Ga", 0.7521, 0.2494, 0.0841], ["Ga", 0.501, 0.4993, 0.0838], ["Ga", 0.7542, 0.7468, 0.0836], ["As", 0.126, 0.3732, 0.0373], ["As", 0.3687, 0.1187, 0.0483], ["As", 0.1156, 0.8625, 0.0413], ["As", 0.3839, 0.6374, 0.0413], ["As", 0.6197, 0.366, 0.0395], ["As", 0.8877, 0.1348, 0.041], ["As", 0.6349, 0.873, 0.0378], ["As", 0.8731, 0.612, 0.039], ["Ga", 0.0248, 0.2306, 0.9857], ["Ga", 0.2325, 0.0072, 0.0066], ["Ga", 0.0181, 0.7128, 0.9965], ["Ga", 0.2501, 0.52, 0.0018], ["Ga", 0.5011, 0.2148, 0.0027], ["Ga", 0.7451, 0.029, 0.0008], ["Ga", 0.5324, 0.73, 0.9939], ["Ga", 0.7294, 0.5022, 0.9955], ["O", 0.3283, 0.4205, 0.7294], ["O", 0.1938, 0.8219, 0.5237], ["O", 0.0854, 0.306, 0.9338], ["O", 0.7487, 0.5605, 0.7956], ["La", 0.3324, 0.2842, 0.5627], ["B", 0.8726, 0.0754, 0.9295], ["B", 0.8082, 0.5361, 0.9126], ["La", 0.9558, 0.2507, 0.5414], ["O", 0.5418, 0.6944, 0.6337], ["O", 0.001, 0.5041, 0.4773], ["O", 0.9674, 0.8069, 0.5877], ["La", 0.7012, 0.8248, 0.9033], ["La", 0.8581, 0.8756, 0.5274], ["O", 0.9342, 0.6545, 0.5394], ["O", 0.5612, 0.9723, 0.7111], ["O", 0.8427, 0.0849, 0.5285], ["La", 0.003, 0.4645, 0.6239], ["La", 0.2288, 0.9788, 0.7351], ["O", 0.7383, 0.2284, 0.7774], ["O", 0.9183, 0.0692, 0.8911], ["O", 0.1004, 0.8197, 0.9098], ["O", 0.1299, 0.1093, 0.9784], ["O", 0.9483, 0.0714, 0.8022], ["O", 0.7256, 0.5838, 0.6336], ["O", 0.027, 0.9398, 0.6925], ["La", 0.4519, 0.7613, 0.6959], ["O", 0.8362, 0.8325, 0.7047], ["O", 0.3069, 0.3597, 0.8674], ["O", 0.4343, 0.2061, 0.8452], ["O", 0.6113, 0.5964, 0.9758], ["B", 0.9298, 0.8847, 0.7], ["O", 0.2437, 0.0645, 0.7991], ["O", 0.9954, 0.6519, 0.7614], ["O", 0.2893, 0.641, 0.6639], ["O", 0.7262, 0.6068, 0.8945], ["O", 0.403, 0.7988, 0.8457], ["La", 0.1558, 0.5026, 0.9132], ["O", 0.3473, 0.6805, 0.5341], ["O", 0.7382, 0.2411, 0.8638], ["La", 0.269, 0.9898, 0.4931], ["O", 0.1361, 0.3802, 0.6663], ["O", 0.3022, 0.6262, 0.8916], ["B", 0.9837, 0.7967, 0.9163], ["O", 0.3924, 0.1705, 0.729], ["O", 0.5034, 0.3886, 0.7657], ["O", 0.1866, 0.7431, 0.7553], ["O", 0.2575, 0.0034, 0.8807], ["La", 0.6461, 0.3984, 0.8203], ["O", 0.9089, 0.8962, 0.4523], ["O", 0.9331, 0.7596, 0.9514], ["O", 0.0938, 0.6364, 0.5855], ["O", 0.3937, 0.3818, 0.4425], ["O", 0.1159, 0.0106, 0.6101], ["La", 0.3169, 0.2902, 0.6748], ["O", 0.7834, 0.4524, 0.9426], ["O", 0.633, 0.6915, 0.7254], ["O", 0.29, 0.8891, 0.68], ["B", 0.6282, 0.627, 0.6151], ["O", 0.6545, 0.8972, 0.5319], ["O", 0.0611, 0.7911, 0.8106], ["O", 0.4382, 0.8807, 0.7612], ["O", 0.6052, 0.003, 0.8766], ["O", 0.3306, 0.4309, 0.5101], ["La", 0.9124, 0.3074, 0.8927], ["O", 0.2924, 0.8003, 0.5885], ["La", 0.2606, 0.1657, 0.9274], ["O", 0.5396, 0.2455, 0.5594], ["La", 0.1569, 0.5569, 0.7148], ["B", 0.2017, 0.0818, 0.5958], ["B", 0.4239, 0.4701, 0.7501], ["O", 0.5192, 0.359, 0.8825], ["B", 0.9952, 0.701, 0.5719], ["O", 0.9489, 0.2598, 0.6076], ["O", 0.1365, 0.6185, 0.9745], ["O", 0.5081, 0.5622, 0.8372], ["La", 0.6455, 0.3758, 0.5996], ["La", 0.1436, 0.8047, 0.6378], ["O", 0.584, 0.5661, 0.472], ["La", 0.8054, 0.6181, 0.7042], ["La", 0.7528, 0.0551, 0.8249], ["O", 0.8557, 0.2078, 0.6977], ["O", 0.3209, 0.9837, 0.9611], ["O", 0.7966, 0.9916, 0.9452], ["O", 0.8547, 0.4123, 0.6789], ["La", 0.9559, 0.2356, 0.764], ["O", 0.4164, 0.3924, 0.6174], ["O", 0.8379, 0.36, 0.45], ["O", 0.2425, 0.1725, 0.621], ["La", 0.4859, 0.5457, 0.9157], ["B", 0.5287, 0.9564, 0.7497], ["O", 0.5948, 0.5801, 0.577], ["O", 0.8848, 0.1812, 0.9502], ["La", 0.0709, 0.9631, 0.8506], ["B", 0.0798, 0.731, 0.7749], ["La", 0.3801, 0.5992, 0.6034], ["O", 0.7984, 0.3818, 0.5488], ["O", 0.968, 0.3695, 0.8243], ["B", 0.2755, 0.7724, 0.5489], ["O", 0.9103, 0.8134, 0.8832], ["B", 0.799, 0.3053, 0.6806], ["B", 0.0698, 0.4304, 0.8136], ["O", 0.6248, 0.1229, 0.9821], ["O", 0.4727, 0.0193, 0.4836], ["La", 0.898, 0.6531, 0.8329], ["O", 0.6831, 0.2899, 0.6671], ["O", 0.1211, 0.0869, 0.4499], ["O", 0.2767, 0.249, 0.4796], ["O", 0.1322, 0.1676, 0.7208], ["La", 0.5967, 0.7058, 0.7947], ["O", 0.4208, 0.5895, 0.7558], ["O", 0.3653, 0.8259, 0.4573], ["O", 0.7313, 0.8164, 0.832], ["O", 0.6492, 0.1496, 0.4499], ["La", 0.0349, 0.1553, 0.6585], ["La", 0.299, 0.2565, 0.7848], ["La", 0.4189, 0.9901, 0.8327], ["O", 0.7518, 0.7352, 0.4816], ["B", 0.3371, 0.3582, 0.4775], ["La", 0.6369, 0.1018, 0.5216], ["O", 0.121, 0.3902, 0.5591], ["La", 0.3133, 0.6332, 0.8229], ["O", 0.0152, 0.6245, 0.6704], ["O", 0.321, 0.4706, 0.9545], ["La", 0.5372, 0.7561, 0.4998], ["La", 0.1491, 0.5517, 0.5202], ["La", 0.3085, 0.8271, 0.9191], ["O", 0.1256, 0.3893, 0.7789], ["La", 0.7925, 0.5309, 0.5011], ["B", 0.4167, 0.312, 0.866], ["O", 0.4377, 0.2313, 0.9511], ["O", 0.2415, 0.0872, 0.5562], ["O", 0.1101, 0.5254, 0.8351], ["O", 0.5826, 0.0233, 0.7803], ["O", 0.9191, 0.5261, 0.8947], ["La", 0.6068, 0.1789, 0.7268], ["O", 0.5038, 0.7665, 0.9392], ["La", 0.6047, 0.1753, 0.9143]]}, "structure_after_r2scan": {"lattice_angstrom": [[11.336, 0.0, 0.0], [0.0, 11.336, 0.0], [0.0, 0.0, 33.143]], "sites_fractional": [["Ga", 0.0029, 0.0014, 0.4239], ["Ga", 0.2159, 0.2113, 0.4295], ["Ga", 0.9606, 0.4561, 0.4283], ["Ga", 0.2772, 0.7689, 0.4137], ["Ga", 0.5284, 0.0469, 0.4316], ["Ga", 0.7458, 0.2539, 0.4222], ["Ga", 0.505, 0.496, 0.4317], ["Ga", 0.8016, 0.7883, 0.4309], ["As", 0.1185, 0.3651, 0.3887], ["As", 0.3737, 0.126, 0.3869], ["As", 0.1226, 0.8734, 0.381], ["As", 0.3852, 0.6164, 0.3835], ["As", 0.6209, 0.381, 0.3829], ["As", 0.8766, 0.1265, 0.3835], ["As", 0.632, 0.883, 0.392], ["As", 0.8767, 0.6238, 0.3876], ["Ga", 0.9999, 0.2494, 0.3412], ["Ga", 0.2545, 0.0017, 0.3414], ["Ga", 0.9969, 0.7426, 0.3411], ["Ga", 0.2474, 0.4957, 0.3432], ["Ga", 0.4971, 0.252, 0.3423], ["Ga", 0.7493, 0.9996, 0.3427], ["Ga", 0.5075, 0.7557, 0.3435], ["Ga", 0.7497, 0.5042, 0.3423], ["As", 0.125, 0.125, 0.2993], ["As", 0.375, 0.375, 0.2993], ["As", 0.125, 0.625, 0.2993], ["As", 0.375, 0.875, 0.2993], ["As", 0.625, 0.125, 0.2993], ["As", 0.875, 0.375, 0.2993], ["As", 0.625, 0.625, 0.2993], ["As", 0.875, 0.875, 0.2993], ["Ga", 0.0, 0.0, 0.2565], ["Ga", 0.25, 0.25, 0.2565], ["Ga", 0.0, 0.5, 0.2565], ["Ga", 0.25, 0.75, 0.2565], ["Ga", 0.5, 0.0, 0.2565], ["Ga", 0.75, 0.25, 0.2565], ["Ga", 0.5, 0.5, 0.2565], ["Ga", 0.75, 0.75, 0.2565], ["As", 0.125, 0.375, 0.2138], ["As", 0.375, 0.125, 0.2138], ["As", 0.125, 0.875, 0.2138], ["As", 0.375, 0.625, 0.2138], ["As", 0.625, 0.375, 0.2138], ["As", 0.875, 0.125, 0.2138], ["As", 0.625, 0.875, 0.2138], ["As", 0.875, 0.625, 0.2138], ["Ga", 0.0, 0.25, 0.171], ["Ga", 0.25, 0.0, 0.171], ["Ga", 0.0, 0.75, 0.171], ["Ga", 0.25, 0.5, 0.171], ["Ga", 0.5, 0.25, 0.171], ["Ga", 0.75, 0.0, 0.171], ["Ga", 0.5, 0.75, 0.171], ["Ga", 0.75, 0.5, 0.171], ["As", 0.125, 0.125, 0.1283], ["As", 0.375, 0.375, 0.1283], ["As", 0.125, 0.625, 0.1283], ["As", 0.375, 0.875, 0.1283], ["As", 0.625, 0.125, 0.1283], ["As", 0.875, 0.375, 0.1283], ["As", 0.625, 0.625, 0.1283], ["As", 0.875, 0.875, 0.1283], ["Ga", 0.9971, 0.0021, 0.0849], ["Ga", 0.2426, 0.2578, 0.0864], ["Ga", 0.9984, 0.4967, 0.0836], ["Ga", 0.2491, 0.753, 0.0853], ["Ga", 0.5031, 0.9943, 0.0856], ["Ga", 0.7528, 0.2498, 0.0849], ["Ga", 0.4998, 0.5015, 0.0844], ["Ga", 0.7528, 0.7471, 0.0839], ["As", 0.1209, 0.374, 0.0389], ["As", 0.3653, 0.1213, 0.0501], ["As", 0.1167, 0.8694, 0.0423], ["As", 0.3806, 0.6377, 0.0423], ["As", 0.6205, 0.3689, 0.0426], ["As", 0.8893, 0.1393, 0.0419], ["As", 0.6328, 0.8743, 0.0395], ["As", 0.8679, 0.6146, 0.0393], ["Ga", 0.0165, 0.243, 0.9842], ["Ga", 0.2266, 0.0192, 0.0066], ["Ga", 0.0158, 0.7216, 0.9999], ["Ga", 0.2454, 0.5182, 0.0037], ["Ga", 0.503, 0.2184, 0.0074], ["Ga", 0.7453, 0.0303, 0.0045], ["Ga", 0.5261, 0.7349, 0.9956], ["Ga", 0.7201, 0.5053, 0.9964], ["O", 0.3261, 0.4386, 0.7292], ["O", 0.2022, 0.8141, 0.5271], ["O", 0.0773, 0.3209, 0.9351], ["O", 0.7391, 0.5824, 0.7971], ["La", 0.3204, 0.2868, 0.5606], ["B", 0.8703, 0.0863, 0.9328], ["B", 0.7968, 0.5342, 0.9145], ["La", 0.9407, 0.2562, 0.5488], ["O", 0.5714, 0.6906, 0.643], ["O", 0.9926, 0.5163, 0.4782], ["O", 0.9543, 0.8116, 0.588], ["La", 0.6968, 0.8429, 0.9066], ["La", 0.8498, 0.8766, 0.5275], ["O", 0.914, 0.6483, 0.5441], ["O", 0.5481, 0.988, 0.7123], ["O", 0.8374, 0.0838, 0.5333], ["La", 0.9703, 0.4934, 0.6346], ["La", 0.2178, 0.9878, 0.7362], ["O", 0.7238, 0.2478, 0.7797], ["O", 0.9202, 0.0746, 0.8955], ["O", 0.0995, 0.8358, 0.9111], ["O", 0.1266, 0.1242, 0.9799], ["O", 0.9489, 0.1402, 0.8175], ["O", 0.7631, 0.591, 0.6446], ["O", 0.017, 0.9554, 0.694], ["La", 0.4548, 0.7746, 0.6975], ["O", 0.84, 0.8545, 0.7241], ["O", 0.2965, 0.3373, 0.8693], ["O", 0.4433, 0.2499, 0.826], ["O", 0.5953, 0.5951, 0.9799], ["B", 0.9269, 0.9046, 0.709], ["O", 0.2411, 0.0758, 0.7995], ["O", 0.9848, 0.6644, 0.7676], ["O", 0.3083, 0.6377, 0.6661], ["O", 0.7232, 0.6176, 0.8981], ["O", 0.3787, 0.8308, 0.8504], ["La", 0.1383, 0.5242, 0.9167], ["O", 0.386, 0.7106, 0.5376], ["O", 0.7426, 0.2662, 0.8649], ["La", 0.2643, 0.9863, 0.4946], ["O", 0.1167, 0.3955, 0.6705], ["O", 0.2963, 0.6385, 0.8961], ["B", 0.9832, 0.8107, 0.9187], ["O", 0.3793, 0.1942, 0.7244], ["O", 0.5112, 0.4246, 0.7611], ["O", 0.1708, 0.7659, 0.7617], ["O", 0.2557, 0.0429, 0.8838], ["La", 0.6318, 0.4105, 0.8201], ["O", 0.9103, 0.8977, 0.4531], ["O", 0.9374, 0.7717, 0.9545], ["O", 0.0736, 0.6374, 0.59], ["O", 0.3891, 0.3882, 0.4436], ["O", 0.1014, 0.0271, 0.6141], ["La", 0.3065, 0.3243, 0.6707], ["O", 0.7612, 0.4524, 0.944], ["O", 0.6269, 0.7132, 0.7321], ["O", 0.2752, 0.8858, 0.6836], ["B", 0.6587, 0.6182, 0.6267], ["O", 0.6505, 0.9021, 0.5308], ["O", 0.0303, 0.8248, 0.8112], ["O", 0.4351, 0.8921, 0.7643], ["O", 0.6063, 0.0432, 0.881], ["O", 0.3177, 0.4434, 0.51], ["La", 0.9321, 0.2973, 0.8823], ["O", 0.29, 0.7932, 0.593], ["La", 0.2689, 0.2011, 0.9327], ["O", 0.5253, 0.2306, 0.5632], ["La", 0.1666, 0.5848, 0.7186], ["B", 0.1874, 0.095, 0.5977], ["B", 0.4191, 0.495, 0.7493], ["O", 0.5069, 0.3602, 0.8821], ["B", 0.9772, 0.7012, 0.5747], ["O", 0.9124, 0.2886, 0.6162], ["O", 0.1309, 0.6215, 0.98], ["O", 0.493, 0.5797, 0.8415], ["La", 0.6407, 0.3567, 0.6011], ["La", 0.1313, 0.8144, 0.6375], ["O", 0.5813, 0.5678, 0.4728], ["La", 0.8032, 0.6341, 0.7202], ["La", 0.7451, 0.0796, 0.8267], ["O", 0.841, 0.2093, 0.7011], ["O", 0.3246, 0.0009, 0.9637], ["O", 0.8002, 0.9996, 0.9499], ["O", 0.8517, 0.4182, 0.7025], ["La", 0.9414, 0.2748, 0.7639], ["O", 0.4095, 0.4014, 0.614], ["O", 0.8357, 0.3648, 0.4501], ["O", 0.2273, 0.1903, 0.6212], ["La", 0.4736, 0.5482, 0.9176], ["B", 0.5222, 0.9697, 0.7515], ["O", 0.6226, 0.5605, 0.5908], ["O", 0.8728, 0.1987, 0.9497], ["La", 0.0731, 0.9889, 0.8528], ["B", 0.0607, 0.7539, 0.7792], ["La", 0.4099, 0.6121, 0.6057], ["O", 0.7694, 0.3646, 0.5445], ["O", 0.9593, 0.4172, 0.821], ["B", 0.2908, 0.7767, 0.5521], ["O", 0.9048, 0.823, 0.8872], ["B", 0.7915, 0.3182, 0.6905], ["B", 0.0667, 0.4711, 0.8134], ["O", 0.6249, 0.1249, 0.988], ["O", 0.4709, 0.0135, 0.4833], ["La", 0.8864, 0.6634, 0.8381], ["O", 0.6795, 0.3168, 0.6734], ["O", 0.1222, 0.0856, 0.4511], ["O", 0.2714, 0.2575, 0.481], ["O", 0.1096, 0.185, 0.7282], ["La", 0.584, 0.726, 0.7992], ["O", 0.4002, 0.6128, 0.7581], ["O", 0.3508, 0.8316, 0.4553], ["O", 0.714, 0.8348, 0.8385], ["O", 0.6451, 0.153, 0.4501], ["La", 0.0239, 0.1781, 0.6623], ["La", 0.2768, 0.2728, 0.7787], ["La", 0.4137, 0.0225, 0.8345], ["O", 0.7521, 0.7361, 0.4806], ["B", 0.3284, 0.3686, 0.4779], ["La", 0.6327, 0.1064, 0.5217], ["O", 0.1087, 0.3843, 0.5576], ["La", 0.3028, 0.6579, 0.8261], ["O", 0.0184, 0.6514, 0.6769], ["O", 0.3043, 0.4636, 0.9553], ["La", 0.5363, 0.7756, 0.4916], ["La", 0.1319, 0.5536, 0.5243], ["La", 0.3087, 0.8503, 0.9197], ["O", 0.1289, 0.433, 0.78], ["La", 0.7792, 0.5289, 0.5007], ["B", 0.4116, 0.3172, 0.8597], ["O", 0.4534, 0.2547, 0.956], ["O", 0.2294, 0.0891, 0.5584], ["O", 0.1078, 0.5571, 0.8393], ["O", 0.5789, 0.0367, 0.7813], ["O", 0.909, 0.5202, 0.8979], ["La", 0.5912, 0.1978, 0.7284], ["O", 0.5011, 0.7752, 0.9415], ["La", 0.63, 0.2104, 0.9224]]}, "definitions": "The barrier for holes is the channel's valence edge less the insulator's, and that for electrons is the insulator's conduction edge less the channel's. By our own rule, the glass's valence edge passes over one filled level for every 20 anions, which in oxides usually puts it 0.2 to 0.7 eV under the highest, and with nitrogen can put it further. Its conduction edge passes over up to as many empty levels that are spread over fewer than ten atoms.", "run_times": ["r²SCAN and HSE06 on the channel's crystal in our DFT code (8 atoms): 46 s on 16 vCPUs (Intel Xeon).", "melt, quench and vibrations of the glass with PET-MAD, 6 runs (100 atoms): 1,218 to 2,133 s each on 4 vCPUs (AMD EPYC, Intel Xeon).", "r²SCAN relaxation of the glass in our DFT code, 6 runs (100 atoms): 133 to 934 s each on 16 vCPUs (AMD EPYC, Intel Xeon).", "levels of the glass in our DFT code, once with HSE06 and twice with dielectric-dependent PBE0, 6 runs (100 atoms): 219 to 405 s each on 16 vCPUs (AMD EPYC, Intel Xeon).", "melt and quench of the insulator on the channel with PET-MAD, 10 runs (225 atoms): 486 to 1,730 s each on 16 vCPUs (AMD EPYC, Intel Xeon).", "r²SCAN relaxation of the stack in our DFT code, 10 runs (225 atoms): 354 to 551 s each on 16 vCPUs (AMD EPYC)."]}